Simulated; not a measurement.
{"formula": "BaMgO2", "space_group": "Cmcm", "property": "lattice thermal conductivity", "of": {"temperature_K": 600}, "method": {"name": "the phonons' Boltzmann equation with three-phonon, four-phonon and isotope scattering, and wave-like tunnelling between branches, on forces from r²SCAN", "program": "The DFT code, phono3py 4.13 and FourPhonon 1.3, with our own scripts for the force constants", "known_error": "In our test of r²SCAN near 300 K on 7 crystals with such strongly damped phonons, it was typically a factor of 1.4 from the measured value, and mostly too low."}, "notes": ["The crystal is taken as perfectly ordered, and any mixing of its elements on one kind of site, as in a solid solution, would usually lower the conductivity, and greatly if their masses differ widely.", "The conductivity is a mean over directions, for the perfect lattice as it is at 0 K, whether or not that survives to this temperature.", "The force constants were fitted to the forces in 140 randomly displaced supercells, with Born charges found by perturbation theory with r²SCAN.", "The strongest bonds set the cubic forces' share, which says little of a loosely held atom.", "The carriers' medians are weighted by the heat that each mode carries, and that of the free path needn't be the product of the other two. These medians follow whichever modes still carry the heat, so more scattering can raise them.", "Branches are counted from the lowest at each wavevector.", "The phonons' mesh has 1,350 wavevectors, and a listed mode's share of the heat is that of all its equivalent wavevectors together. The modes nearest Γ also stand for the longer waves that the mesh misses, so their shares, and those of the lowest frequencies, depend on the mesh. The four-phonon rates are sampled at random, so the lifetime and share of a mode that is scattered mostly that way can be far off.", "Tunnelling between branches is in the conductivity, and is left out of the shares of the heat and of the medians.", "An element's sites are numbered in the order in which the structure lists them.", "Wavevectors q are in the reciprocal axes of the conventional cell. After ≡ comes the shortest equivalent one.", "The remaining notes are on the crystal's structure and ground state.", "The gap in r²SCAN is typically 20 to 30% too narrow, by our tests."], "caution": "Some of these results are doubtful; see the notes after them.", "structure": {"cell": {"a": 3.484, "b": 12.075, "c": 5.985}, "sites": [["Ba", "4c", 0, 0.3717, 0.25], ["Mg", "4c", 0, 0.1039, 0.25], ["O", "4a", 0, 0, 0], ["O", "4c", 0, 0.6887, 0.25]], "relaxed_in": "r²SCAN", "starting_structure": "a calculated one from the Open Quantum Materials Database"}, "values": {"conductivity_W_per_m_K": 3.2, "conductivity_by_axis_W_per_m_K": {"a": 3.9, "b": 2.5, "c": 3.3}, "isotopically_pure_conductivity_W_per_m_K": 3.3, "conductivity_in_100_nm_grains_W_per_m_K": 2.8, "conductivity_by_axis_within_one_100_nm_grain_W_per_m_K": {"a": 3.5, "b": 1.9, "c": 2.9}, "frequency_below_which_heat_is_carried_in_100_nm_grains_cm-1": {"50%": 113, "90%": 419}, "percent_of_heat_by_the_lowest_three_branches_in_100_nm_grains": 44, "lattice_thermal_diffusivity_mm2_per_s": 1.3, "isochoric_heat_capacity_MJ_per_m3_K": 2.5, "heat_carriers": {"median_free_path_nm": 4.2, "median_speed_km_per_s": 2.8, "median_lifetime_ps": 2.0, "percent_of_heat_capacity_that_carries_half_the_heat": 3.1}, "frequency_below_which_heat_is_carried_cm-1": {"50%": 77, "90%": 396}, "percent_of_heat_by_frequency_cm-1": {"0 to 50": 33, "50 to 100": 23, "100 to 150": 8, "150 to 200": 4, "200 to 250": 6, "250 to 300": 6, "300 to 350": 5, "350 to 400": 5, "400 to 450": 3, "450 to 500": 2, "over 500": 4}, "percent_of_heat_by_branch": {"1": 13, "2": 24, "3": 17, "4": 3, "5": 4, "6": 3, "7 to 24": 38}, "modes_that_carry_the_most_heat": [{"branch": 3, "at": "q = (0, 1/5, 0)", "equivalent_wavevectors": 2, "frequency_cm-1": 33, "speed_km_per_s": 5.8, "lifetime_ps": 36, "percent_of_heat": 3.5}, {"branch": 3, "at": "q = (1/15, 0, 0)", "equivalent_wavevectors": 2, "frequency_cm-1": 37, "speed_km_per_s": 5.6, "lifetime_ps": 19, "percent_of_heat": 2.1}, {"branch": 2, "at": "q = (1/15, 1/5, 0)", "equivalent_wavevectors": 4, "frequency_cm-1": 27, "speed_km_per_s": 3.2, "lifetime_ps": 36, "percent_of_heat": 2.0}, {"branch": 2, "at": "q = (0, 1/5, 1/9)", "equivalent_wavevectors": 4, "frequency_cm-1": 29, "speed_km_per_s": 3.4, "lifetime_ps": 32, "percent_of_heat": 1.9}, {"branch": 1, "at": "q = (1/15, 1/5, 1/9)", "equivalent_wavevectors": 8, "frequency_cm-1": 32, "speed_km_per_s": 3.1, "lifetime_ps": 18, "percent_of_heat": 1.7}, {"branch": 2, "at": "q = (0, 0, 1/9)", "equivalent_wavevectors": 2, "frequency_cm-1": 19, "speed_km_per_s": 3.0, "lifetime_ps": 47, "percent_of_heat": 1.4}, {"branch": 3, "at": "q = (0, 0, 1/9)", "equivalent_wavevectors": 2, "frequency_cm-1": 35, "speed_km_per_s": 5.3, "lifetime_ps": 14, "percent_of_heat": 1.3}, {"branch": 2, "at": "q = (1/15, 1/5, 1/9)", "equivalent_wavevectors": 8, "frequency_cm-1": 34, "speed_km_per_s": 3.1, "lifetime_ps": 13, "percent_of_heat": 1.3}], "heat_capacity_weighted_anharmonic_linewidth_percent_of_frequency": 5.3, "cubic_forces_at_classical_thermal_displacements_percent_of_harmonic": 25, "four_phonon_percent_of_heat_carrying_phonons_scattering": 25, "tunnelling_percent_of_conductivity": 13}, "ground_state": {"method": "r²SCAN", "program": "dft", "energy_above_hull_meV_per_atom": 72, "magnetic_order": "none"}, "notes_on_the_results": {"notes": ["The conductivity would be 35% higher without four-phonon scattering, and unchanged in the relaxation-time approximation.", "Our own correction for the longest sound waves, which phono3py's mesh samples poorly, gives 8% of the conductivity.", "The grains' walls are taken to scatter every phonon. The conductivity in grains includes 0.42 W/(m K) of tunnelling, which was calculated again with the walls' scattering added to the modes' widths. The values by axis within one grain include tunnelling.", "Tunnelling isn't calculated again for the mean values without four-phonon scattering and with one isotope of each element, but is held at 0.42 W/(m K).", "By the fitted force constants, the lowest optical mode at Γ is 78 cm⁻¹, moving the atoms mostly along a, with 100% of its kinetic energy on Ba; and the lowest mode of the waves that double the cell, at the zone-boundary point q = (1, 0, 0) ≡ (0, 1, 0), is 32 cm⁻¹, moving the atoms mostly along c, with 81% of its kinetic energy on Ba and 11% on O (11% on O1). Under 40 cm⁻¹ the fit can be off by tens of cm⁻¹, and can hide a weak instability. A mode can be low because its atoms are heavy, so these shares needn't show which atom is held most loosely.", "At 600 K its phonons are strongly damped. Heat then also shifts their frequencies, which is left out, and can change the value by a third or more.", "A separate calculation of its harmonic spectrum, by frozen waves, found no imaginary mode at its own wavevectors.", "The remaining notes are on the crystal's structure and ground state.", "The crystal's relaxation began in space group Pnma with 16 atoms in the primitive cell, and ended within 0.03 Å of the higher symmetry of space group Cmcm.", "Another structure of this formula, one from the Materials Project in space group P3_121, lies 17 meV per atom below the crystal."]}, "run_times": {"this_property": ["Drawing of randomly displaced supercells: 1 s on 4 vCPUs (AMD EPYC).", "r²SCAN single point, 142 runs: from 7 s (24 atoms, 2×2×2 k-mesh) to 23 s (40 atoms, 2×2×2 k-mesh) on 4 vCPUs (AMD EPYC), summing to 34 min.", "r²SCAN single point, 2 runs (40 atoms, 12 k-points): 9 to 12 s each on 16 vCPUs (AMD EPYC).", "r²SCAN DFPT permittivity and Born charges with their ground state (8 atoms, 80 k-points, further k-points of its own for the field's response): 18 s on 4 vCPUs (AMD EPYC).", "phono3py and FourPhonon, phonon Boltzmann transport with three-phonon scattering and randomly sampled four-phonon processes, after a fit of force constants to given forces (8 atoms, 1,350 three-phonon q-points): 4.3 min on 16 vCPUs (AMD EPYC).", "Together these used 3.5 vCPU-hours."]}}